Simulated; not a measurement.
{"formula": "Bi3ScO6", "space_group": "P2_1/c", "property": "dielectric response", "method": {"name": "r²SCAN perturbation theory, at 0 K", "program": "dft", "known_error": "In our tests of r²SCAN on salts of Pb or Bi, without spin–orbit coupling, no electronic permittivity under 10 was compared with a measurement."}, "notes": ["The indices and the reflectance, at normal incidence, hold well below the gap and above the vibrations, and the polarisability is by Clausius and Mossotti's relation. A single permittivity is a mean over directions, and the single index and the reflectance follow from the mean electronic permittivity. The principal indices are listed lowest first, and the birefringence is their spread.", "Tensors have x along a and y in the plane of a and b, and a Born tensor is that of the atom at its site's listed position, with a row for each direction of the field. An element's sites are numbered in the structure's order.", "The listed frequencies are harmonic, at Γ and transverse, with each degenerate set given once. Stability away from Γ wasn't calculated.", "The remaining notes are on the crystal's structure and ground state.", "With spin–orbit coupling a gap in r²SCAN is usually too narrow, so it needn't be nearer the real one than the gap without."], "caution": "Some of these results are doubtful; see the notes after them.", "structure": {"cell": {"a": 5.677, "b": 6.205, "c": 10, "beta": 123.83}, "sites": [["Bi", "2a", 0, 0, 0], ["Bi", "4e", 0.2321, 0.0329, 0.7446], ["Sc", "2d", 0.5, 0, 0.5], ["O", "4e", 0.1209, 0.1641, 0.4425], ["O", "4e", 0.2793, 0.6994, 0.4275], ["O", "4e", 0.4105, 0.0567, 0.2653]], "relaxed_in": "r²SCAN", "starting_structure": "a calculated one from the Alexandria database"}, "values": {"static_permittivity": null, "electronic_permittivity": 6.23, "ionic_permittivity": null, "refractive_index": 2.5, "principal_refractive_indices": [2.482, 2.486, 2.518], "birefringence": 0.036, "reflectance_below_the_gap": 0.183, "electronic_polarisability_Å3_per_formula_unit": 22.2, "static_permittivity_tensor": null, "electronic_permittivity_tensor": [[6.34, 0, 0], [0, 6.18, 0], [0, 0, 6.16]], "born_charges_e": [{"site": "Bi1", "mean": 4.94, "tensor": [[4.89, 0.01, 0.33], [0.35, 5.25, 0.5], [-0.23, 0.2, 4.67]]}, {"site": "Bi2", "mean": 4.26, "tensor": [[4.46, 0.73, -0.12], [0.43, 4.0, -0.06], [0.24, -0.29, 4.33]]}, {"site": "Sc", "mean": 4.42, "tensor": [[4.43, 0.31, -0.09], [0.14, 4.6, -0.03], [-0.03, -0.02, 4.22]]}, {"site": "O1", "mean": -3.03, "tensor": [[-2.73, 0.29, -0.2], [0.34, -3.58, -0.48], [-0.16, -0.77, -2.79]]}, {"site": "O2", "mean": -3.0, "tensor": [[-2.94, -0.24, 0.4], [-0.35, -3.37, -0.36], [0.4, -0.71, -2.69]]}, {"site": "O3", "mean": -2.91, "tensor": [[-3.45, 0.5, -0.2], [0.64, -1.98, -0.05], [-0.35, 0.01, -3.29]]}], "infrared_active_frequencies_cm-1": [21, 21, 55, 67, 75, 95, 96, 96, 113, 119, 127, 145, 161, 163, 173, 183, 208, 233, 242, 264, 276, 281, 282, 295, 297, 313, 325, 374, 374, 385, 411, 495, 511], "permittivity_that_each_adds": null, "other_optical_frequencies_cm-1": [76, 88, 88, 104, 111, 116, 212, 214, 245, 259, 266, 283, 349, 358, 391, 394, 402, 411, 432, 454, 496, 517, 545, 558], "highest_polar_longitudinal_frequency_cm-1": 596}, "ground_state": {"method": "r²SCAN", "program": "dft", "energy_above_hull_meV_per_atom": 72, "magnetic_order": "none"}, "notes_on_the_results": {"notes": ["The static permittivity is too unsure to count as a result. It rests on a polar vibration so soft, at 21 cm⁻¹, that a small error in the forces would change it by more than a fifth. As calculated, the static permittivity would be 43.3 along b, and from 42.2 to 221 in the plane of a and c, with a mean of 102. The polar vibrations' mean frequency, weighted by what each adds and taken over inverse squares, is only roughly 27 cm⁻¹.", "The lowest optical vibration's kinetic energy is 84% Bi and 14% O, and the highest one's 98% O.", "The structure's symmetry forbids piezoelectricity.", "The remaining notes are on the crystal's structure and ground state.", "Another structure of this formula, one from Alexandria in space group R-3, lies 13 meV per atom below the crystal.", "Without spin–orbit coupling, a wide gap in r²SCAN of an oxide of Bi is typically within about 10% of the measured edge of absorption."]}, "run_times": {"this_property": ["r²SCAN DFPT Γ-point phonons, permittivity and Born charges with their ground state (20 atoms, 60 k-points, further k-points of its own for the field's response): 66 s on 16 vCPUs (AMD EPYC).", "r²SCAN DFPT Γ-point phonons with their ground state (20 atoms, 200 k-points): 6.1 min on 16 vCPUs (Intel Xeon).", "Together these used 1.9 vCPU-hours."]}}